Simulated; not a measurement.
{"material": "amorphous SiO₂/largely crystalline HfO₂ with an oxide layer of 75% V and 25% Ge", "family": "dipole layers between amorphous silica and largely crystalline hafnia", "design": {"dopant": "Ge", "codopant": "V", "share": 75}, "added_cations_1e14_per_cm2": {"Ge": 1.81, "V": 5.44}, "method": "Learned potentials made this structure. NEP89 quenched the two films, and PET-MAD relaxed them, and then, with every mass set to 25 u, melted the middle of the stack at 5000 K, held it at 3200 K for 4.5 ps, cooled it to 1400 K in 9 ps and then to 100 K, and relaxed it. r²SCAN at 500 eV (PAW, Γ point, dipole correction) then relaxed it for up to 12 steps, towards 0.12 eV/Å. Atoms tagged 0 stayed where the potentials put them, and those tagged 2 moved as one body. The undoped stacks' and crystalline oxides' values were calculated beforehand in the DFT code, with the same PAW files. A threshold shift is the vacuum step of a blank, which is the same stack with a layer of HfO₂, less this stack's.", "check_against_measurements": "This method missed its check: for six elements, differences between mean shifts were 0.32 V off, where 0.25 was allowed and predicting no change gives 0.44. That supports a large change's direction, and not its size. The other quantities are unchecked. No measured shift was compared for Ge. No measured shift was compared for V.", "limits": "There is no silicon channel, gate metal or fixed charge, and the layer was put at the interface by hand. The potentials have no explicit long-range electrostatics. PET-MAD's energies favour large dipoles more than r²SCAN's do, so it probably exaggerates differences between layers. The slab's free faces can set its gap. The melt's height is fixed by an assumed volume for each oxide, which the added thickness mostly repeats.", "note": "This is one small glass. Its step scatters from glass to glass by 0.6 to 1.2 V, depending on the layer, so only the mean of many is a prediction. A state's shares are as the DFT code divides it among the atoms, and another division would give other shares.", "zero_of_the_shifts": "The blank only adds HfO₂ to HfO₂, which should shift nothing, yet its vacuum step lies 0.26 ± 0.05 V from that of the stack with no layer, for an unknown cause. So the zero of these shifts is unsure by about that much, and those from the blank were mostly more negative than the measured ones.", "threshold_shift_of_all_cells_V": {"mean": -0.283, "standard_error": 0.065, "cells": 126, "mean_from_the_stack_with_no_layer": -0.012}, "r2SCAN": {"vacuum_step_hafnia_less_silica_eV": -0.762, "slab_gap_eV": 1.898, "highest_filled_state_shares": {"O": 0.95, "Si": 0.0, "Hf": 0.05, "V": 0.0, "Ge": 0.0}, "lowest_empty_state_shares": {"O": 0.28, "Si": 0.01, "Hf": 0.0, "V": 0.71, "Ge": 0.01}, "threshold_shift_V": -0.918, "largest_force_left_eV_per_angstrom": 0.046, "dopants": {"Ge": {"effective_coordination_number": 4.41, "oxygen_bond_angstrom": 1.784, "share_of_its_oxygens_on_Si": 0.33, "share_of_its_oxygens_on_Hf": 0.22}, "V": {"effective_coordination_number": 3.76, "oxygen_bond_angstrom": 1.703, "share_of_its_oxygens_on_Si": 0.27, "share_of_its_oxygens_on_Hf": 0.32}}, "Si_O_Si_bridges": 41, "oxygens_on_one_Si": 14, "O_O_bonds": 0}, "structure_from_the_learned_potentials": {"cell_angstrom": [10.5, 10.5, 30.0], "elements": "O O Si O O Si O Si Si O O O Si O O O O O O O O O O Si O O O O O Si Si O Si Si O O O O Si O O O O Si Si O Si Si Si O O Si Si O Si O O O Si O O O Si O Si O O Si O O O Si O O Hf O O O Hf O Hf O O O O O O Hf O O Hf O O O O O Hf O Hf O Hf O Hf O Hf Hf O Hf Hf Hf O Hf O O Hf O O Hf O Hf O Hf O O O O O O O O Hf Hf O Hf O O O O Hf O Hf O O O O O O O V O Ge O O V Ge O V O O O O O O V V O O O V O O", "tags": "101110010000011110111100011001100101111000100010100000101101001000011010121221211211122112111121122211222212222121212122112212211112111222211212111111111111111111111111111", "positions_angstrom": [[6.448, 6.752, 11.185], [4.267, 9.809, 8.825], [1.803, 3.549, 13.039], [9.537, 5.559, 12.999], [0.226, 3.184, 13.243], [1.011, 0.326, 6.778], [6.202, 9.382, 6.904], [6.366, 0.408, 11.877], [4.406, 6.244, 7.246], [1.91, 1.123, 5.676], [3.037, 5.492, 7.637], [6.726, 3.792, 5.217], [10.164, 8.204, 6.665], [1.2, 6.417, 9.928], [7.106, 0.195, 13.325], [2.701, 2.369, 12.391], [8.88, 3.611, 11.347], [7.624, 4.59, 7.635], [2.121, 8.946, 10.265], [4.808, 0.713, 12.093], [2.47, 10.248, 12.67], [2.869, 0.915, 10.293], [8.337, 10.475, 7.895], [10.288, 6.881, 9.206], [7.386, 8.302, 8.943], [2.008, 4.008, 9.416], [6.721, 9.535, 11.102], [5.408, 3.419, 7.498], [9.9, 5.67, 8.2], [3.228, 0.965, 11.874], [4.743, 6.761, 11.246], [10.489, 1.35, 7.483], [3.357, 1.663, 6.203], [2.172, 5.232, 10.474], [8.288, 2.269, 6.563], [1.741, 4.77, 11.961], [3.748, 5.649, 10.63], [2.542, 3.825, 14.435], [6.433, 8.17, 10.271], [9.252, 4.658, 5.713], [2.946, 2.609, 7.484], [0.332, 9.541, 6.052], [4.786, 8.027, 10.22], [2.288, 4.052, 7.812], [7.985, 3.82, 6.245], [8.599, 2.178, 9.199], [7.816, 2.833, 10.432], [4.647, 9.438, 7.284], [2.772, 10.117, 9.338], [0.233, 6.815, 6.03], [1.908, 10.267, 8.002], [6.268, 4.406, 8.488], [8.918, 1.454, 7.801], [4.84, 5.424, 5.88], [7.363, 3.264, 15.21], [10.433, 8.205, 8.279], [10.489, 10.094, 11.502], [6.614, 3.829, 9.936], [7.622, 9.087, 7.558], [9.307, 7.098, 10.498], [4.16, 0.255, 6.431], [5.475, 5.844, 8.455], [9.349, 3.954, 12.86], [4.175, 7.852, 7.037], [10.364, 5.351, 6.668], [8.543, 8.26, 6.505], [1.026, 4.237, 6.811], [0.961, 4.949, 17.901], [6.129, 8.227, 13.986], [4.233, 2.712, 5.287], [7.072, 1.666, 11.226], [5.255, 3.833, 5.902], [8.078, 2.36, 19.155], [6.657, 0.699, 24.723], [9.302, 0.629, 19.625], [6.66, 4.198, 24.733], [1.406, 0.697, 24.724], [0.31, 0.56, 21.16], [2.701, 9.439, 24.354], [8.501, 7.036, 17.552], [6.763, 5.779, 20.672], [9.427, 2.447, 22.964], [5.444, 0.703, 21.245], [7.89, 0.694, 20.97], [8.696, 6.055, 20.023], [9.098, 7.699, 24.776], [6.705, 5.945, 22.771], [4.052, 4.11, 18.882], [4.238, 5.108, 16.97], [6.702, 9.449, 22.766], [2.087, 6.193, 20.676], [2.725, 0.78, 19.975], [2.922, 7.962, 20.851], [5.928, 7.628, 21.073], [6.706, 2.455, 22.769], [4.222, 7.092, 12.756], [9.312, 3.916, 19.637], [1.454, 5.943, 22.771], [2.704, 2.443, 24.357], [6.658, 7.7, 24.725], [6.522, 9.54, 20.618], [3.972, 2.612, 17.221], [7.953, 9.445, 24.35], [4.174, 9.441, 22.964], [0.04, 0.697, 23.25], [7.954, 2.445, 24.354], [5.337, 9.797, 19.055], [7.954, 5.946, 24.356], [2.702, 5.941, 24.359], [0.039, 7.696, 23.25], [3.847, 7.693, 24.781], [6.651, 2.384, 20.674], [3.852, 4.191, 24.783], [8.511, 0.088, 17.81], [5.288, 7.693, 23.254], [0.347, 7.77, 21.033], [4.176, 5.943, 22.971], [4.15, 3.663, 15.57], [1.405, 7.693, 24.726], [0.042, 4.196, 23.254], [5.144, 2.4, 19.303], [1.737, 9.52, 20.696], [9.098, 0.693, 24.775], [9.425, 9.447, 22.958], [6.176, 6.938, 16.183], [3.846, 0.688, 24.777], [1.456, 2.453, 22.77], [5.835, 2.854, 14.933], [2.865, 4.164, 20.689], [5.41, 4.302, 20.998], [4.264, 0.799, 18.386], [5.293, 4.195, 23.258], [0.058, 2.229, 19.341], [1.598, 2.546, 20.581], [0.812, 6.169, 19.075], [4.178, 2.446, 22.97], [1.452, 9.444, 22.767], [9.102, 4.194, 24.777], [5.288, 0.693, 23.251], [7.868, 4.022, 21.042], [9.633, 7.588, 19.28], [1.409, 4.196, 24.732], [2.74, 8.205, 17.723], [9.426, 5.946, 22.967], [7.494, 4.559, 16.196], [8.699, 8.224, 13.041], [5.944, 0.554, 16.878], [0.717, 9.202, 16.063], [1.298, 9.25, 11.798], [3.452, 6.101, 19.019], [3.158, 6.554, 17.221], [0.516, 9.466, 18.912], [8.408, 9.007, 19.875], [7.173, 6.038, 17.137], [9.722, 7.064, 12.203], [2.623, 0.311, 17.218], [7.522, 9.11, 13.916], [7.98, 9.482, 15.499], [1.65, 5.764, 16.684], [0.828, 7.703, 12.508], [9.949, 4.463, 17.782], [8.166, 3.516, 13.842], [1.983, 3.794, 18.453], [7.544, 0.437, 16.519], [4.863, 6.901, 14.426], [6.358, 5.499, 18.626], [8.099, 1.959, 15.89], [0.247, 4.105, 21.093], [1.597, 9.461, 17.36], [3.639, 7.244, 15.514], [5.115, 5.292, 14.416]]}, "structure_after_r2SCAN": {"cell_angstrom": [10.5, 10.5, 30.0], "elements": "O O Si O O Si O Si Si O O O Si O O O O O O O O O O Si O O O O O Si Si O Si Si O O O O Si O O O O Si Si O Si Si Si O O Si Si O Si O O O Si O O O Si O Si O O Si O O O Si O O Hf O O O Hf O Hf O O O O O O Hf O O Hf O O O O O Hf O Hf O Hf O Hf O Hf Hf O Hf Hf Hf O Hf O O Hf O O Hf O Hf O Hf O O O O O O O O Hf Hf O Hf O O O O Hf O Hf O O O O O O O V O Ge O O V Ge O V O O O O O O V V O O O V O O", "tags": "101110010000011110111100011001100101111000100010100000101101001000011010121221211211122112111121122211222212222121212122112212211112111222211212111111111111111111111111111", "positions_angstrom": [[6.454, 6.762, 11.183], [4.267, 9.809, 8.825], [1.753, 3.567, 13.046], [9.466, 5.582, 13.008], [0.173, 3.218, 13.257], [1.011, 0.326, 6.778], [6.202, 9.382, 6.904], [6.332, 0.429, 11.868], [4.406, 6.244, 7.246], [1.91, 1.123, 5.676], [3.037, 5.492, 7.637], [6.726, 3.792, 5.217], [10.164, 8.204, 6.665], [1.204, 6.425, 9.917], [7.019, 0.192, 13.334], [2.628, 2.385, 12.364], [8.87, 3.633, 11.338], [7.624, 4.59, 7.635], [2.126, 8.945, 10.27], [4.775, 0.769, 12.05], [2.437, 10.274, 12.653], [2.839, 0.925, 10.271], [8.337, 10.475, 7.895], [10.288, 6.881, 9.206], [7.386, 8.302, 8.943], [2.019, 4.017, 9.418], [6.692, 9.568, 11.074], [5.408, 3.419, 7.498], [9.9, 5.67, 8.2], [3.186, 0.992, 11.855], [4.749, 6.77, 11.285], [10.489, 1.35, 7.483], [3.357, 1.663, 6.203], [2.173, 5.244, 10.483], [8.288, 2.269, 6.563], [1.713, 4.789, 11.965], [3.746, 5.665, 10.647], [2.5, 3.799, 14.445], [6.424, 8.18, 10.276], [9.252, 4.658, 5.713], [2.946, 2.609, 7.484], [0.332, 9.541, 6.052], [4.774, 8.039, 10.251], [2.288, 4.052, 7.812], [7.985, 3.82, 6.245], [8.599, 2.178, 9.199], [7.815, 2.837, 10.433], [4.647, 9.438, 7.284], [2.768, 10.113, 9.339], [0.233, 6.815, 6.03], [1.908, 10.267, 8.002], [6.268, 4.406, 8.488], [8.918, 1.454, 7.801], [4.84, 5.424, 5.88], [7.308, 3.221, 15.197], [10.433, 8.205, 8.279], [10.48, 10.089, 11.439], [6.612, 3.826, 9.931], [7.622, 9.087, 7.558], [9.301, 7.092, 10.49], [4.16, 0.255, 6.431], [5.475, 5.844, 8.455], [9.293, 3.974, 12.866], [4.175, 7.852, 7.037], [10.364, 5.351, 6.668], [8.543, 8.26, 6.505], [1.026, 4.237, 6.811], [0.806, 4.84, 17.914], [6.082, 8.222, 13.992], [4.233, 2.712, 5.287], [7.079, 1.676, 11.236], [5.255, 3.833, 5.902], [7.923, 2.257, 19.198], [6.489, 0.582, 24.756], [9.152, 0.538, 19.68], [6.492, 4.081, 24.765], [1.238, 0.58, 24.756], [0.168, 0.442, 21.187], [2.533, 9.322, 24.387], [8.433, 6.942, 17.534], [6.61, 5.693, 20.702], [9.259, 2.329, 22.996], [5.279, 0.583, 21.26], [7.73, 0.583, 21.011], [8.54, 5.984, 20.056], [8.93, 7.581, 24.808], [6.537, 5.828, 22.804], [3.856, 3.97, 18.918], [4.138, 4.998, 17.017], [6.534, 9.331, 22.798], [1.907, 6.039, 20.722], [2.577, 0.662, 19.997], [2.746, 7.807, 20.908], [5.768, 7.524, 21.108], [6.538, 2.338, 22.802], [4.257, 7.048, 12.804], [9.157, 3.834, 19.671], [1.286, 5.826, 22.804], [2.536, 2.325, 24.39], [6.49, 7.582, 24.757], [6.372, 9.425, 20.644], [3.839, 2.496, 17.231], [7.785, 9.328, 24.382], [4.005, 9.324, 22.996], [-0.128, 0.579, 23.282], [7.786, 2.327, 24.386], [5.228, 9.672, 19.042], [7.786, 5.828, 24.389], [2.534, 5.823, 24.391], [-0.129, 7.578, 23.283], [3.679, 7.575, 24.814], [6.497, 2.278, 20.706], [3.684, 4.074, 24.816], [8.589, 0.062, 17.774], [5.12, 7.576, 23.286], [0.18, 7.656, 21.063], [4.008, 5.826, 23.003], [4.085, 3.563, 15.605], [1.237, 7.575, 24.759], [-0.126, 4.079, 23.286], [4.993, 2.291, 19.335], [1.595, 9.381, 20.742], [8.93, 0.576, 24.807], [9.257, 9.33, 22.99], [6.084, 6.914, 16.126], [3.678, 0.57, 24.809], [1.288, 2.335, 22.803], [5.783, 2.772, 14.959], [2.706, 4.01, 20.73], [5.257, 4.218, 20.975], [4.141, 0.682, 18.449], [5.125, 4.078, 23.29], [-0.106, 2.145, 19.401], [1.428, 2.409, 20.643], [0.654, 6.047, 19.099], [4.01, 2.328, 23.002], [1.284, 9.326, 22.8], [8.933, 4.077, 24.81], [5.119, 0.576, 23.284], [7.71, 3.933, 21.072], [9.503, 7.5, 19.317], [1.241, 4.078, 24.764], [2.626, 8.079, 17.752], [9.258, 5.828, 23.0], [7.399, 4.52, 16.184], [8.642, 8.246, 13.012], [5.979, 0.555, 16.986], [0.623, 9.088, 16.088], [1.277, 9.254, 11.791], [3.297, 5.96, 19.063], [3.031, 6.428, 17.261], [0.42, 9.324, 18.944], [8.252, 8.924, 19.852], [7.087, 5.996, 17.117], [9.675, 7.079, 12.207], [2.544, 0.174, 17.225], [7.458, 9.11, 13.923], [7.923, 9.47, 15.505], [1.52, 5.661, 16.714], [0.782, 7.72, 12.504], [9.794, 4.354, 17.802], [8.084, 3.532, 13.819], [1.823, 3.682, 18.466], [7.548, 0.431, 16.541], [4.84, 6.825, 14.529], [6.311, 5.504, 18.596], [8.096, 1.938, 15.853], [0.104, 4.026, 21.121], [1.493, 9.348, 17.39], [3.541, 7.125, 15.54], [5.046, 5.211, 14.458]]}, "run_times": ["melt and quench of 2 cells with the learned potential PET-MAD, 64 runs (171 atoms): 2,425 to 5,981 s each on 4 vCPUs (AMD EPYC, Intel Xeon).", "r²SCAN relaxation, 128 runs (171 atoms): 120 to 1,253 s each on 16 vCPUs (AMD EPYC, Intel Xeon).", "HSE06 single point, 4 runs (171 atoms): 640 to 1,909 s each on 16 vCPUs (AMD EPYC, Intel Xeon)."]}